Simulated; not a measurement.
{"material": "amorphous Hf₀.₉La₀.₁O₁.₆₇N₀.₁₉ on 3C-SiC", "family": "amorphous insulators on silicon, germanium and other cubic channels", "design": {"channel": "3C-SiC", "host": "Hf", "guest": "La", "share": 0.1, "nitrogen": 0.1}, "what": "one periodic stack of amorphous Hf₀.₉La₀.₁O₁.₆₇N₀.₁₉ and 3C-SiC(001), with two interfaces", "formula": "Hf25La3C60N7O64Si70", "method": "A stack is periodic, with two abrupt interfaces on 3C-SiC(001), and has no native oxide, interlayer, hydrogen or fixed charge. Both of the channel's faces end in Si. The insulator has just enough extra anions to take the electrons of the faces' cut bonds. The insulator was melted and quenched between the faces by the learned potential PET-MAD, with every mass set to 25 u, under restraints that keep the channel whole, its back bonds free of anions, the anions apart and the film unpolarised. Then r²SCAN relaxed it for up to about eight steps at one k-point, with the channel's inner planes held, and lined up the two sides by the potentials at their atoms. The insulator's edges are medians over 6 cells of the glass alone, which PET-MAD quenched and r²SCAN relaxed. They are from PBE0 with 1/ε∞ of exact exchange, in one snapshot of PET-MAD's zero-point and 300 K vibrations. The channel's edges are HSE06's at r²SCAN's lattice, with the valence edge raised as spin–orbit coupling raises r²SCAN's. The code is our DFT code, but for the channel's lattice and spin–orbit shift and the glass's ε∞, which are VASP's.", "check_against_measurements": {"summary": "This method failed its check, against internal photoemission from one group on 12 channels and photoemission from seven groups on silicon. Between channels, a change in the insulator's conduction edge over the channel's valence edge was 0.68 eV off (root mean square), where 0.5 was allowed and predicting no change gives 0.70. A change of insulator was 0.69 eV off for electrons, against 0.64, and 0.87 for holes, against 0.92. Without silica, both were about twice as far off as predicting no change. Against internal photoemission, the conduction edges of insulators other than silica lay 0.5 eV too low on silicon, on average, and 0.5 eV too high on germanium. Barriers for holes were 0.7 eV too high on average, and Al₂O₃'s and HfO₂'s on silicon 0.9 to 2.3 eV too high. Nine of the alloy channels weren't compared, SiGe among them. The channel's gap, which the barrier for electrons subtracts, is unchecked, as are the density, the permittivity and the bonds.", "properties": {}}, "caveats": ["The potential feels no long-range field, and it sets where the ions near the interface end up, and so the interface's dipole. Melting eight pairs again in r²SCAN moved their mean barriers by up to 0.7 eV, and the standard errors leave that out.", "A stack has a gap if r²SCAN gives it over 0.3 eV at its one k-point. The others are averaged in, and the mean is unsound if they are the majority.", "By our own rule, a cell is partly crystallised if its cations' strongest Bragg peak is over half a perfect crystal's. Glassy ones have 0.15 to 0.4 of it, and some lie between.", "The hybrid's gaps of these glasses can miss those of real films by about 2 eV either way. Silica's is 9.9 eV against a measured 8.9 (Afanas'ev and Stesmans, 2000)."], "this_stack": {"electron_barrier_ev": 1.629, "hole_barrier_ev": 1.255, "r2scan_gap_at_one_k_point_ev": 1.69}, "mean_of_all_stacks": {"electron_barrier_ev": 2.077, "hole_barrier_ev": 0.805, "percent_with_a_gap": 100.0}, "partly_crystallised": false, "strongest_bragg_peak_of_the_cations": 0.441, "mean_atom_of_the_channel_faces": {"bonds_to_insulator_anions": 2.0, "bonds_to_insulator_cations": 0.0, "bonds_along_the_face": 0.0, "share_with_under_four_bonds": 0.0}, "largest_force_left_ev_angstrom": 0.121, "quench_ps": 13.8, "structure_from_learned_potential": {"lattice_angstrom": [[8.708, 4.354, 0.0], [-4.354, 8.708, 0.0], [0.0, 0.0, 29.342]], "sites_fractional": [["Si", 0.0, 0.9989, 0.4467], ["Si", 0.2969, 0.0991, 0.4457], ["Si", 0.1793, 0.3942, 0.4434], ["Si", 0.4659, 0.485, 0.4513], ["Si", 0.4086, 0.8022, 0.4451], ["Si", 0.7032, 0.9016, 0.4471], ["Si", 0.5971, 0.1998, 0.4485], ["Si", 0.889, 0.2984, 0.4459], ["Si", 0.8342, 0.6203, 0.45], ["Si", 0.1211, 0.7051, 0.4448], ["C", 0.2441, 0.2466, 0.4082], ["C", 0.3522, 0.9512, 0.4087], ["C", 0.4521, 0.6443, 0.4114], ["C", 0.5414, 0.3491, 0.4115], ["C", 0.6487, 0.0504, 0.41], ["C", 0.7566, 0.7528, 0.4098], ["C", 0.8464, 0.4566, 0.4119], ["C", 0.947, 0.1485, 0.4092], ["C", 0.056, 0.853, 0.4086], ["C", 0.1496, 0.5501, 0.4072], ["Si", 0.0961, 0.1975, 0.371], ["Si", 0.2024, 0.9017, 0.371], ["Si", 0.3017, 0.5988, 0.3712], ["Si", 0.3968, 0.2986, 0.3717], ["Si", 0.5015, 0.0007, 0.3715], ["Si", 0.6037, 0.697, 0.3731], ["Si", 0.6953, 0.4032, 0.3738], ["Si", 0.798, 0.0995, 0.3718], ["Si", 0.9036, 0.8019, 0.3714], ["Si", 0.9975, 0.5017, 0.3714], ["C", 0.15, 0.05, 0.3339], ["C", 0.45, 0.15, 0.3339], ["C", 0.35, 0.45, 0.3339], ["C", 0.65, 0.55, 0.3339], ["C", 0.55, 0.85, 0.3339], ["C", 0.85, 0.95, 0.3339], ["C", 0.75, 0.25, 0.3339], ["C", 0.05, 0.35, 0.3339], ["C", 0.95, 0.65, 0.3339], ["C", 0.25, 0.75, 0.3339], ["Si", 0.0, 0.0, 0.2968], ["Si", 0.3, 0.1, 0.2968], ["Si", 0.2, 0.4, 0.2968], ["Si", 0.5, 0.5, 0.2968], ["Si", 0.4, 0.8, 0.2968], ["Si", 0.7, 0.9, 0.2968], ["Si", 0.6, 0.2, 0.2968], ["Si", 0.9, 0.3, 0.2968], ["Si", 0.8, 0.6, 0.2968], ["Si", 0.1, 0.7, 0.2968], ["C", 0.25, 0.25, 0.2597], ["C", 0.35, 0.95, 0.2597], ["C", 0.45, 0.65, 0.2597], ["C", 0.55, 0.35, 0.2597], ["C", 0.65, 0.05, 0.2597], ["C", 0.75, 0.75, 0.2597], ["C", 0.85, 0.45, 0.2597], ["C", 0.95, 0.15, 0.2597], ["C", 0.05, 0.85, 0.2597], ["C", 0.15, 0.55, 0.2597], ["Si", 0.1, 0.2, 0.2226], ["Si", 0.2, 0.9, 0.2226], ["Si", 0.3, 0.6, 0.2226], ["Si", 0.4, 0.3, 0.2226], ["Si", 0.5, 1.0, 0.2226], ["Si", 0.6, 0.7, 0.2226], ["Si", 0.7, 0.4, 0.2226], ["Si", 0.8, 0.1, 0.2226], ["Si", 0.9, 0.8, 0.2226], ["Si", 1.0, 0.5, 0.2226], ["C", 0.15, 0.05, 0.1855], ["C", 0.45, 0.15, 0.1855], ["C", 0.35, 0.45, 0.1855], ["C", 0.65, 0.55, 0.1855], ["C", 0.55, 0.85, 0.1855], ["C", 0.85, 0.95, 0.1855], ["C", 0.75, 0.25, 0.1855], ["C", 0.05, 0.35, 0.1855], ["C", 0.95, 0.65, 0.1855], ["C", 0.25, 0.75, 0.1855], ["Si", 0.0, 0.0, 0.1484], ["Si", 0.3, 0.1, 0.1484], ["Si", 0.2, 0.4, 0.1484], ["Si", 0.5, 0.5, 0.1484], ["Si", 0.4, 0.8, 0.1484], ["Si", 0.7, 0.9, 0.1484], ["Si", 0.6, 0.2, 0.1484], ["Si", 0.9, 0.3, 0.1484], ["Si", 0.8, 0.6, 0.1484], ["Si", 0.1, 0.7, 0.1484], ["C", 0.25, 0.25, 0.1113], ["C", 0.35, 0.95, 0.1113], ["C", 0.45, 0.65, 0.1113], ["C", 0.55, 0.35, 0.1113], ["C", 0.65, 0.05, 0.1113], ["C", 0.75, 0.75, 0.1113], ["C", 0.85, 0.45, 0.1113], ["C", 0.95, 0.15, 0.1113], ["C", 0.05, 0.85, 0.1113], ["C", 0.15, 0.55, 0.1113], ["Si", 0.0982, 0.198, 0.0742], ["Si", 0.1944, 0.9006, 0.0737], ["Si", 0.3001, 0.6009, 0.0753], ["Si", 0.4043, 0.3019, 0.0735], ["Si", 0.5002, 0.0026, 0.0753], ["Si", 0.5987, 0.7, 0.0761], ["Si", 0.6949, 0.401, 0.0737], ["Si", 0.7993, 0.0999, 0.0752], ["Si", 0.9046, 0.7997, 0.074], ["Si", 0.0014, 0.5027, 0.0746], ["C", 0.1406, 0.0477, 0.0335], ["C", 0.4533, 0.1517, 0.0355], ["C", 0.3546, 0.4536, 0.0368], ["C", 0.6457, 0.5552, 0.0367], ["C", 0.5478, 0.8496, 0.0406], ["C", 0.8511, 0.9491, 0.0388], ["C", 0.7449, 0.249, 0.0373], ["C", 0.0513, 0.3513, 0.0388], ["C", 0.9562, 0.6523, 0.0343], ["C", 0.2475, 0.7501, 0.0391], ["Si", 0.9747, 0.0168, 0.995], ["Si", 0.298, 0.1014, 0.0019], ["Si", 0.2054, 0.3903, 0.0033], ["Si", 0.4899, 0.5352, 0.9987], ["Si", 0.3928, 0.8179, 0.0056], ["Si", 0.7021, 0.8846, 0.0062], ["Si", 0.6115, 0.1725, 0.997], ["Si", 0.8951, 0.3138, 0.0051], ["Si", 0.7996, 0.601, 0.0017], ["Si", 0.118, 0.6814, 0.997], ["Hf", 0.8475, 0.8248, 0.8922], ["Hf", 0.5018, 0.2997, 0.6399], ["O", 0.5802, 0.1774, 0.5855], ["O", 0.0954, 0.1398, 0.88], ["O", 0.3319, 0.04, 0.8517], ["O", 0.0642, 0.7647, 0.7368], ["O", 0.7477, 0.6533, 0.4983], ["Hf", 0.1161, 0.6271, 0.6797], ["O", 0.6575, 0.0195, 0.9788], ["O", 0.8969, 0.5841, 0.6771], ["O", 0.4756, 0.7713, 0.8589], ["O", 0.5431, 0.4959, 0.4995], ["O", 0.2971, 0.6337, 0.7186], ["O", 0.3552, 0.9625, 0.5746], ["O", 0.3248, 0.2745, 0.692], ["O", 0.4335, 0.6846, 0.975], ["O", 0.1559, 0.2518, 0.8017], ["O", 0.4987, 0.4716, 0.6853], ["La", 0.2654, 0.6825, 0.8937], ["Hf", 0.5192, 0.9815, 0.844], ["O", 0.9981, 0.0602, 0.7703], ["Hf", 0.8105, 0.779, 0.6346], ["Hf", 0.9872, 0.2872, 0.7625], ["O", 0.8672, 0.2921, 0.8255], ["O", 0.1417, 0.7732, 0.9525], ["Hf", 0.7207, 0.5127, 0.7065], ["O", 0.9071, 0.6362, 0.9078], ["Hf", 0.9058, 0.778, 0.5323], ["N", 0.4412, 0.1478, 0.4805], ["O", 0.2436, 0.0062, 0.7453], ["N", 0.9874, 0.661, 0.4779], ["O", 0.9708, 0.3752, 0.8995], ["O", 0.7692, 0.3851, 0.5651], ["Hf", 0.1418, 0.3306, 0.8645], ["Hf", 0.4142, 0.1353, 0.5511], ["O", 0.4652, 0.2705, 0.7711], ["O", 0.8494, 0.9608, 0.6832], ["O", 0.0349, 0.8001, 0.6498], ["O", 0.313, 0.44, 0.4732], ["Hf", 0.3655, 0.4425, 0.7401], ["Hf", 0.1944, 0.8766, 0.6046], ["O", 0.0387, 0.3438, 0.4724], ["N", 0.6417, 0.4616, 0.8566], ["Hf", 0.8733, 0.5129, 0.8571], ["O", 0.8414, 0.4521, 0.9782], ["Hf", 0.1701, 0.6481, 0.7829], ["O", 0.1646, 0.0329, 0.6521], ["O", 0.6117, 0.233, 0.9457], ["O", 0.9383, 0.1774, 0.9756], ["Hf", 0.6583, 0.5524, 0.5515], ["Hf", 0.0526, 0.964, 0.7109], ["Hf", 0.1485, 0.2442, 0.6436], ["O", 0.65, 0.6979, 0.6793], ["La", 0.8523, 0.1494, 0.8932], ["N", 0.7363, 0.3506, 0.6603], ["Hf", 0.7702, 0.1518, 0.6871], ["O", 0.9836, 0.2452, 0.6022], ["O", 0.0836, 0.8517, 0.5519], ["O", 0.5314, 0.9803, 0.7772], ["O", 0.1876, 0.8018, 0.828], ["O", 0.8343, 0.4488, 0.7617], ["La", 0.8125, 0.145, 0.5485], ["O", 0.517, 0.4655, 0.9511], ["O", 0.3529, 0.9585, 0.9762], ["N", 0.7474, 0.2451, 0.4773], ["O", 0.7439, 0.7456, 0.9754], ["O", 0.3194, 0.4021, 0.8884], ["Hf", 0.6666, 0.3185, 0.7971], ["O", 0.9962, 0.208, 0.6967], ["O", 0.1629, 0.5274, 0.9742], ["O", 0.7586, 0.1938, 0.7504], ["O", 0.559, 0.1259, 0.6819], ["O", 0.2538, 0.2483, 0.9755], ["O", 0.9323, 0.9412, 0.9479], ["O", 0.7644, 0.6995, 0.8347], ["O", 0.5836, 0.5071, 0.7642], ["O", 0.8167, 0.9156, 0.5841], ["O", 0.1493, 0.0516, 0.4733], ["Hf", 0.5743, 0.6294, 0.822], ["Hf", 0.4218, 0.0982, 0.7359], ["N", 0.8534, 0.9453, 0.4816], ["O", 0.1296, 0.459, 0.7417], ["O", 0.2812, 0.7059, 0.6324], ["Hf", 0.8949, 0.4394, 0.6168], ["Hf", 0.4799, 0.6419, 0.6394], ["Hf", 0.5153, 0.3439, 0.897], ["O", 0.6861, 0.9495, 0.8865], ["O", 0.0722, 0.5312, 0.8327], ["O", 0.5528, 0.8522, 0.4726], ["N", 0.8611, 0.6325, 0.5863], ["Hf", 0.1369, 0.0162, 0.8236], ["O", 0.3523, 0.56, 0.8032], ["O", 0.5997, 0.7213, 0.5933], ["O", 0.9624, 0.9352, 0.854], ["O", 0.5065, 0.4749, 0.6], ["O", 0.2655, 0.754, 0.4722], ["O", 0.3202, 0.2481, 0.6011], ["O", 0.1063, 0.4524, 0.6418], ["O", 0.5969, 0.1926, 0.8511]]}, "structure_after_r2scan": {"lattice_angstrom": [[8.708, 4.354, 0.0], [-4.354, 8.708, 0.0], [0.0, 0.0, 29.342]], "sites_fractional": [["Si", 0.0012, 0.9979, 0.4449], ["Si", 0.2984, 0.099, 0.4442], ["Si", 0.1823, 0.3947, 0.4419], ["Si", 0.4699, 0.4849, 0.4503], ["Si", 0.409, 0.8012, 0.4434], ["Si", 0.7049, 0.9009, 0.4454], ["Si", 0.5994, 0.1995, 0.4471], ["Si", 0.8909, 0.298, 0.4445], ["Si", 0.8333, 0.6183, 0.4483], ["Si", 0.1211, 0.7037, 0.4428], ["C", 0.2455, 0.2468, 0.4072], ["C", 0.3526, 0.9505, 0.4076], ["C", 0.4538, 0.6438, 0.4104], ["C", 0.5432, 0.3492, 0.4104], ["C", 0.6497, 0.0497, 0.4088], ["C", 0.7566, 0.7515, 0.4087], ["C", 0.8467, 0.4559, 0.4107], ["C", 0.9484, 0.1482, 0.408], ["C", 0.0564, 0.8523, 0.4073], ["C", 0.1509, 0.5493, 0.4058], ["Si", 0.0972, 0.1975, 0.3708], ["Si", 0.2028, 0.9017, 0.3706], ["Si", 0.3027, 0.5985, 0.371], ["Si", 0.3979, 0.299, 0.3715], ["Si", 0.502, 0.0005, 0.3713], ["Si", 0.6039, 0.6971, 0.3727], ["Si", 0.6958, 0.4027, 0.3734], ["Si", 0.7987, 0.0996, 0.3715], ["Si", 0.9038, 0.8015, 0.3711], ["Si", 0.9981, 0.5016, 0.3711], ["C", 0.15, 0.05, 0.3339], ["C", 0.45, 0.15, 0.3339], ["C", 0.35, 0.45, 0.3339], ["C", 0.65, 0.55, 0.3339], ["C", 0.55, 0.85, 0.3339], ["C", 0.85, 0.95, 0.3339], ["C", 0.75, 0.25, 0.3339], ["C", 0.05, 0.35, 0.3339], ["C", 0.95, 0.65, 0.3339], ["C", 0.25, 0.75, 0.3339], ["Si", 0.0, 0.0, 0.2968], ["Si", 0.3, 0.1, 0.2968], ["Si", 0.2, 0.4, 0.2968], ["Si", 0.5, 0.5, 0.2968], ["Si", 0.4, 0.8, 0.2968], ["Si", 0.7, 0.9, 0.2968], ["Si", 0.6, 0.2, 0.2968], ["Si", 0.9, 0.3, 0.2968], ["Si", 0.8, 0.6, 0.2968], ["Si", 0.1, 0.7, 0.2968], ["C", 0.25, 0.25, 0.2597], ["C", 0.35, 0.95, 0.2597], ["C", 0.45, 0.65, 0.2597], ["C", 0.55, 0.35, 0.2597], ["C", 0.65, 0.05, 0.2597], ["C", 0.75, 0.75, 0.2597], ["C", 0.85, 0.45, 0.2597], ["C", 0.95, 0.15, 0.2597], ["C", 0.05, 0.85, 0.2597], ["C", 0.15, 0.55, 0.2597], ["Si", 0.1, 0.2, 0.2226], ["Si", 0.2, 0.9, 0.2226], ["Si", 0.3, 0.6, 0.2226], ["Si", 0.4, 0.3, 0.2226], ["Si", 0.5, 1.0, 0.2226], ["Si", 0.6, 0.7, 0.2226], ["Si", 0.7, 0.4, 0.2226], ["Si", 0.8, 0.1, 0.2226], ["Si", 0.9, 0.8, 0.2226], ["Si", 1.0, 0.5, 0.2226], ["C", 0.15, 0.05, 0.1855], ["C", 0.45, 0.15, 0.1855], ["C", 0.35, 0.45, 0.1855], ["C", 0.65, 0.55, 0.1855], ["C", 0.55, 0.85, 0.1855], ["C", 0.85, 0.95, 0.1855], ["C", 0.75, 0.25, 0.1855], ["C", 0.05, 0.35, 0.1855], ["C", 0.95, 0.65, 0.1855], ["C", 0.25, 0.75, 0.1855], ["Si", 0.0, 0.0, 0.1484], ["Si", 0.3, 0.1, 0.1484], ["Si", 0.2, 0.4, 0.1484], ["Si", 0.5, 0.5, 0.1484], ["Si", 0.4, 0.8, 0.1484], ["Si", 0.7, 0.9, 0.1484], ["Si", 0.6, 0.2, 0.1484], ["Si", 0.9, 0.3, 0.1484], ["Si", 0.8, 0.6, 0.1484], ["Si", 0.1, 0.7, 0.1484], ["C", 0.25, 0.25, 0.1113], ["C", 0.35, 0.95, 0.1113], ["C", 0.45, 0.65, 0.1113], ["C", 0.55, 0.35, 0.1113], ["C", 0.65, 0.05, 0.1113], ["C", 0.75, 0.75, 0.1113], ["C", 0.85, 0.45, 0.1113], ["C", 0.95, 0.15, 0.1113], ["C", 0.05, 0.85, 0.1113], ["C", 0.15, 0.55, 0.1113], ["Si", 0.0981, 0.1978, 0.074], ["Si", 0.1948, 0.8997, 0.0736], ["Si", 0.3004, 0.6006, 0.0749], ["Si", 0.4043, 0.3016, 0.0733], ["Si", 0.5008, 0.0019, 0.075], ["Si", 0.5984, 0.6996, 0.0755], ["Si", 0.6951, 0.4005, 0.0735], ["Si", 0.7994, 0.0995, 0.0751], ["Si", 0.9045, 0.7995, 0.0739], ["Si", 0.0019, 0.5019, 0.0743], ["C", 0.141, 0.047, 0.0331], ["C", 0.4533, 0.1511, 0.0349], ["C", 0.3545, 0.4528, 0.0359], ["C", 0.6449, 0.5542, 0.0354], ["C", 0.5485, 0.8493, 0.0396], ["C", 0.8507, 0.9483, 0.0384], ["C", 0.7457, 0.2486, 0.037], ["C", 0.0516, 0.3507, 0.0381], ["C", 0.9565, 0.6517, 0.0337], ["C", 0.2476, 0.7495, 0.0381], ["Si", 0.9757, 0.0151, 0.9952], ["Si", 0.298, 0.1006, 0.0013], ["Si", 0.2056, 0.3891, 0.0026], ["Si", 0.4891, 0.5328, 0.9969], ["Si", 0.3934, 0.8179, 0.0047], ["Si", 0.7025, 0.8851, 0.0051], ["Si", 0.6125, 0.1725, 0.9972], ["Si", 0.8955, 0.3125, 0.0045], ["Si", 0.8003, 0.5994, 0.0012], ["Si", 0.1178, 0.6801, 0.996], ["Hf", 0.8433, 0.8102, 0.8957], ["Hf", 0.5185, 0.2791, 0.6359], ["O", 0.5959, 0.1585, 0.5808], ["O", 0.094, 0.1213, 0.8824], ["O", 0.3277, 0.0131, 0.8507], ["O", 0.1047, 0.7429, 0.7329], ["O", 0.749, 0.6494, 0.497], ["Hf", 0.1478, 0.6094, 0.6748], ["O", 0.659, 0.0202, 0.977], ["O", 0.9165, 0.5663, 0.6728], ["O", 0.4774, 0.7529, 0.8565], ["O", 0.5488, 0.4921, 0.4982], ["O", 0.352, 0.6091, 0.6993], ["O", 0.3656, 0.9438, 0.5672], ["O", 0.344, 0.2603, 0.6866], ["O", 0.4343, 0.6853, 0.9733], ["O", 0.1531, 0.2307, 0.8025], ["O", 0.5363, 0.4374, 0.6833], ["La", 0.2756, 0.6669, 0.8971], ["Hf", 0.5177, 0.9651, 0.8434], ["O", 0.0208, 0.0232, 0.7682], ["Hf", 0.815, 0.7611, 0.6323], ["Hf", 0.9852, 0.2436, 0.7631], ["O", 0.8648, 0.257, 0.825], ["O", 0.1402, 0.7676, 0.9502], ["Hf", 0.7467, 0.4887, 0.7038], ["O", 0.9118, 0.6225, 0.9073], ["Hf", 0.9088, 0.7712, 0.5305], ["N", 0.4433, 0.1468, 0.4776], ["O", 0.2685, 0.9893, 0.727], ["N", 0.9867, 0.6582, 0.4746], ["O", 0.9655, 0.3577, 0.8987], ["O", 0.7841, 0.3767, 0.5618], ["Hf", 0.139, 0.3097, 0.865], ["Hf", 0.4269, 0.1188, 0.5477], ["O", 0.4767, 0.2554, 0.7671], ["O", 0.8657, 0.9392, 0.679], ["O", 0.0583, 0.7821, 0.6476], ["O", 0.3161, 0.4414, 0.471], ["Hf", 0.3875, 0.4319, 0.7347], ["Hf", 0.2065, 0.8563, 0.5977], ["O", 0.0413, 0.344, 0.4701], ["N", 0.6457, 0.4448, 0.8542], ["Hf", 0.8741, 0.4983, 0.8581], ["O", 0.8418, 0.4509, 0.9774], ["Hf", 0.1707, 0.6234, 0.7845], ["O", 0.1693, 0.0169, 0.6419], ["O", 0.6149, 0.2361, 0.9458], ["O", 0.9381, 0.175, 0.9751], ["Hf", 0.6674, 0.5419, 0.5507], ["Hf", 0.0751, 0.9404, 0.7036], ["Hf", 0.1659, 0.2264, 0.6401], ["O", 0.6672, 0.6734, 0.6794], ["La", 0.8427, 0.1348, 0.8961], ["N", 0.7648, 0.3271, 0.6559], ["Hf", 0.7885, 0.1303, 0.6833], ["O", 0.0044, 0.2335, 0.5967], ["O", 0.0909, 0.8405, 0.5459], ["O", 0.5366, 0.9647, 0.777], ["O", 0.1773, 0.7777, 0.8314], ["O", 0.8568, 0.4197, 0.7591], ["La", 0.8261, 0.1365, 0.5464], ["O", 0.5055, 0.4667, 0.9475], ["O", 0.3524, 0.9582, 0.9751], ["N", 0.7505, 0.243, 0.4751], ["O", 0.7463, 0.7448, 0.9735], ["O", 0.3207, 0.3903, 0.8827], ["Hf", 0.6712, 0.2973, 0.7958], ["O", 0.0139, 0.1811, 0.6958], ["O", 0.1639, 0.5251, 0.9724], ["O", 0.7678, 0.171, 0.7476], ["O", 0.5779, 0.1037, 0.6775], ["O", 0.2538, 0.2468, 0.9741], ["O", 0.9327, 0.9383, 0.9479], ["O", 0.7695, 0.6835, 0.8342], ["O", 0.6039, 0.4898, 0.7629], ["O", 0.8238, 0.9038, 0.5823], ["O", 0.1501, 0.0513, 0.4708], ["Hf", 0.5818, 0.6152, 0.8193], ["Hf", 0.4424, 0.0821, 0.7307], ["N", 0.8554, 0.9438, 0.479], ["O", 0.168, 0.4623, 0.7362], ["O", 0.2973, 0.6851, 0.6215], ["Hf", 0.9158, 0.4269, 0.6128], ["Hf", 0.4904, 0.6177, 0.6411], ["Hf", 0.5157, 0.3348, 0.8956], ["O", 0.6811, 0.9318, 0.8869], ["O", 0.0695, 0.5035, 0.8306], ["O", 0.5535, 0.8516, 0.4702], ["N", 0.8741, 0.6221, 0.583], ["Hf", 0.128, 0.9903, 0.8287], ["O", 0.3646, 0.5607, 0.795], ["O", 0.6148, 0.7066, 0.5951], ["O", 0.9484, 0.9242, 0.8554], ["O", 0.5185, 0.4573, 0.5983], ["O", 0.2656, 0.7526, 0.4694], ["O", 0.3352, 0.2308, 0.5972], ["O", 0.1255, 0.4354, 0.638], ["O", 0.5902, 0.1775, 0.8504]]}, "definitions": "The barrier for holes is the channel's valence edge less the insulator's, and that for electrons is the insulator's conduction edge less the channel's. By our own rule, the glass's valence edge passes over one filled level for every 20 anions, which in oxides usually puts it 0.2 to 0.7 eV under the highest, and with nitrogen can put it further. Its conduction edge passes over up to as many empty levels that are spread over fewer than ten atoms.", "run_times": ["r²SCAN and HSE06 on the channel's crystal in our DFT code (8 atoms): 9 s on 16 vCPUs (AMD EPYC).", "melt, quench and vibrations of the glass with PET-MAD, 6 runs (100 atoms): 1,601 to 2,308 s each on 4 vCPUs (AMD EPYC).", "r²SCAN relaxation of the glass in our DFT code, 6 runs (100 atoms): 247 to 992 s each on 16 vCPUs (Intel Xeon).", "levels of the glass in our DFT code, once with HSE06 and twice with dielectric-dependent PBE0, 6 runs (100 atoms): 444 to 2,434 s each on 16 vCPUs (AMD EPYC, Intel Xeon).", "melt and quench of the insulator on the channel with PET-MAD, 10 runs (229 atoms): 585 to 1,123 s each on 16 vCPUs (AMD EPYC, Intel Xeon).", "r²SCAN relaxation of the stack in our DFT code, 10 runs (229 atoms): 126 to 320 s each on 16 vCPUs (AMD EPYC, Intel Xeon)."]}